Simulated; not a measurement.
{"formula": "NaInGeTe4", "space_group": "I-4", "property": "orbital make-up of the electronic states", "method": {"name": "r²SCAN+rVV10, with Löwdin's projections of the states", "program": "our DFT code", "known_error": "In our tests on 61 crystals, our DFT code and VASP agreed within 0.05 eV on a centre and 1 point on a share nine times in ten, but another choice of orbitals often changes a share by 10 to 60% of itself, and typically moves a centre by 0.1 eV, or by 0.3 for an early metal's d and 0.7 for a metal's p."}, "notes": ["Our DFT code projects the states on free atoms' orbitals, made orthogonal by Löwdin's method, and our own script averages over energy, so counts and shares are approximate.", "A shell's centre is the mean energy of the middle 80% of its filled states, over all its element's atoms, and its marks are the means around their 10% and 90% points. Its count includes its share of the bonds, so a formally empty shell has one too.", "Energies are from the valence-band top, and states are counted down to −17 eV. A shell may have gaps between its marks, so its centre is a mean and needn't be a level. Weight in a distant band can pull a mark far out, and the centre too.", "The shares of the highest filled and the lowest empty state are means over any states that are degenerate with them. Those within 0.3 eV can differ, since a flatter band nearby can outweigh that state.", "The rest of the states lies in shells that aren't named, such as most elements' outer s, or in no orbital, as between the atoms. Most metals' empty p shells aren't projected on, so their neighbours' counts and shares take in part of that weight.", "These states are calculated without spin–orbit coupling, which would split In 5p and Te 5p.", "The remaining notes are on the crystal's structure and ground state.", "Without spin–orbit coupling, a narrow gap in r²SCAN+rVV10 of a compound of Sb, Te, Hg or Tl can be too wide as well as too narrow.", "With spin–orbit coupling a gap in r²SCAN+rVV10 is usually too narrow, so it needn't be nearer the real one than the gap without."], "structure": {"cell": {"a": 6.88, "c": 10.303}, "sites": [["Na", "2a", 0, 0, 0], ["In", "2c", 0, 0.5, 0.25], ["Ge", "2b", 0, 0, 0.5], ["Te", "8g", 0.2032, 0.2329, 0.6427]], "relaxed_in": "r²SCAN+rVV10", "starting_structure": "a calculated one, made by putting other elements into a structure from the Materials Project or the Crystallography Open Database and relaxing it with the learned potential PET-OMat"}, "values": {"filled_shells": {"In 5s": {"electrons_per_atom": 1.1, "centre_eV": -5.51, "lower_mark_eV": -10.6, "upper_mark_eV": -3.4}, "In 5p": {"electrons_per_atom": 1.8, "centre_eV": null, "lower_mark_eV": null, "upper_mark_eV": -0.9}, "Ge 4s": {"electrons_per_atom": 1.4, "centre_eV": -8.92, "lower_mark_eV": -11.9, "upper_mark_eV": -6.2}, "Ge 4p": {"electrons_per_atom": 2.5, "centre_eV": null, "lower_mark_eV": null, "upper_mark_eV": -1.5}, "Te 5s": {"electrons_per_atom": 1.8, "centre_eV": -10.26, "lower_mark_eV": -11.8, "upper_mark_eV": -5.7}, "Te 5p": {"electrons_per_atom": 4.4, "centre_eV": -1.63, "lower_mark_eV": -4.4, "upper_mark_eV": -0.2}}, "shares_within_0.3_eV_of_the_valence_band_top_percent": {"Te 5p": 93, "Ge 4p": 2, "In 5p": 2, "Te 5s": 1, "the rest": 2}, "shares_within_0.3_eV_of_the_conduction_band_bottom_percent": {"Te 5p": 57, "Ge 4s": 25, "In 5p": 12, "Ge 4p": 1, "the rest": 5}, "shares_of_the_highest_filled_state_percent": {"Te 5p": 91, "Ge 4p": 3, "In 5p": 2, "Te 5s": 1, "the rest": 2}, "shares_of_the_lowest_empty_state_percent": {"Te 5p": 56, "Ge 4s": 26, "In 5p": 13, "the rest": 5}}, "ground_state": {"method": "r²SCAN+rVV10", "program": "our DFT code", "energy_above_hull_meV_per_atom": 31, "magnetic_order": "none"}, "notes_on_the_results": {"notes": ["Part of In 5p lies far down, among the s bands, which pull its lower mark down to −10.8 eV, and can pull its centre too, which comes out at −3.85 eV, so neither is given as a value.", "Part of Ge 4p lies far down, among the s bands, which pull its lower mark down to −10.5 eV, and can pull its centre too, which comes out at −4.19 eV, so neither is given as a value."]}, "run_times": {"this_property": ["Our DFT code, r²SCAN+rVV10 single point with density of states (7 atoms, 5×5×5 k-mesh, 11×11×11 k-mesh for the density of states): 41 s on 16 vCPUs (Intel Xeon)."]}}